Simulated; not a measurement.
{"formula": "Sr2CdGe2OS6", "space_group": "P-42_1m", "property": "relaxed structure and ground state", "method": {"name": "LDA", "program": "dft", "in_general": "The crystal is relaxed with density functional theory in a plane-wave PAW code, using LDA, the local density approximation, with spin. DFT starts from a learned potential's guess (PET-MAD or PET-OMat) where that lies near the starting structure, and from the starting structure too where the guess goes far. A few collinear magnetic orders are tried wherever a moment survives, and the relaxation keeps the starting symmetry unless such an order lowers it. All this is at 0 K, for perfectly ordered crystals, without zero-point energy, spin–orbit coupling, a Hubbard U or long-range dispersion forces.", "caveats": ["Its PAW files were made for PBE, and in tests two programs' LDA formation energies typically differed by 0.01 eV per atom, and by 0.02 in oxides."]}, "values": {"volume_Å3_per_atom": 22.68, "density_g_per_cm3": 3.91, "formation_energy_eV_per_atom": -1.305, "band_gap_eV": 2.3, "least_direct_gap_eV": 2.38, "magnetic_order": "none"}, "structure": {"cell": {"a": 9.476, "c": 6.061}, "sites": [["Sr", "4e", 0.1534, 0.6534, 0.4895], ["Cd", "2a", 0, 0, 0], ["Ge", "4e", 0.3742, 0.8742, 0.0968], ["O", "2c", 0, 0.5, 0.7802], ["S", "4e", 0.365, 0.865, 0.7432], ["S", "8f", 0.0636, 0.1806, 0.7262]], "relaxed_in": "LDA", "starting_structure": "a measured one from the Crystallography Open Database", "before_relaxation": {"space_group": "P-42_1m", "cell": {"a": 9.608, "c": 6.208}, "sites": [["Sr", "4e", 0.1563, 0.6563, 0.4885], ["Cd", "2a", 0, 0, 0], ["Ge", "4e", 0.3757, 0.8757, 0.0952], ["O", "2c", 0, 0.5, 0.7896], ["S", "4e", 0.3658, 0.8658, 0.75], ["S", "8f", 0.0624, 0.1842, 0.734]]}}, "measured": ["The calculation began from the structure of COD 7245028 (Tian et al., RSC Advances, 2022, doi:10.1039/D2RA02605H)."], "notes_on_the_results": {"notes": ["Relaxed Sr₂CdGe₂OS₆: space group P-42_1m, 24 atoms in the primitive cell, 22.68 Å³ per atom, 3.91 g/cm³", "Neighbours: Sr has 1 O at 2.71 Å and 7 S at 2.96 to 3.23 Å. Cd has 4 S at 2.46 Å [CdS₄ tetrahedron, angles 95 to 117°]. Ge has 1 O at 1.84 Å and 3 S (1 at 2.15 and 2 at 2.21 Å) [GeOS₃ tetrahedron, angles 100 to 118°]. O has 2 Ge at 1.84 Å (132° apart) and 2 Sr at 2.71 Å. S1 has 1 Ge at 2.15 Å and 3 Sr (2 at 3.08 and 1 at 3.23 Å). S2 has 1 Ge at 2.21 Å, 1 Cd at 2.46 Å (Ge–S–Cd 108°) and 2 Sr at 2.96 and 2.99 Å. The shortest Ge–Ge distance is 3.37 Å, Sr–Ge 3.65 Å and Cd–Ge 3.79 Å.", "Formation energy: −1.305 eV per atom, from fcc Sr (space group Fm-3m), hcp Cd (space group P6_3/mmc), Ge (space group Fd-3m), O₂ molecules and orthorhombic S₈ (space group Fddd).", "Magnetism: no moments survive from a start with parallel spins.", "Band gap (LDA): 2.30 eV, indirect, from Z to Γ. The least direct gap is 2.38 eV, at Γ."]}, "run_times": {"this_calculation": ["The learned potential PET-MAD, first guess at the structure, which DFT may not use (24 atoms): 12 s on 4 vCPUs (AMD EPYC).", "LDA single point, 2 runs (24 atoms): 23 s (72 k-points) and 24 s (16 k-points, spin-polarised) on 4 vCPUs.", "LDA relaxation (24 atoms, 16 k-points, 7 steps): 20 s on 4 vCPUs (AMD EPYC).", "LDA single point with band energies (24 atoms, 16 k-points, bands at 36 k-points): 12 s on 16 vCPUs (AMD EPYC).", "LDA single point with band energies (24 atoms, 16 k-points, bands at 23 k-points): 23 s on 4 vCPUs (AMD EPYC).", "Together these used 10 vCPU-minutes."]}}